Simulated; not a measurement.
{"formula": "Pt3Ag", "space_group": "Pm-3m", "property": "dilute substitutional solute", "of": {"solute": "Mn"}, "method": {"name": "r²SCAN supercell, relaxed in a fixed cell and corrected for its strain", "program": "dft", "known_error": "In pure non-magnetic metals, plain r²SCAN missed 22 measured heats of solution by 0.13 eV on average and up to 0.5, 32 changes of volume by 0.6 Å³ and up to 3.8, with transition metals' the worst, and 18 bindings with a vacancy by 0.07 eV and up to 0.2, and all three heats at saturation were 0.3 to 0.7 eV too high; no compound was checked."}, "notes": ["One atom of Mn took the place of one of Ag or Pt in a supercell of 48 atoms that repeats every 9.7 Å, and the atoms were relaxed in the fixed cell. Each of two unlike sites was calculated.", "The values leave out spin–orbit coupling.", "The remaining notes are on the crystal's structure and ground state.", "A real form can lie above another if it is made at high pressure or temperature. DFT can also misrank two forms, as r²SCAN puts rutile above anatase, and hcp Co above bcc."], "caution": "The crystal's structure or ground state is in some doubt; see the notes after the results.", "structure": {"cell": {"a": 3.968}, "sites": [["Pt", "3c", 0, 0.5, 0.5], ["Ag", "1a", 0, 0, 0]], "relaxed_in": "r²SCAN", "starting_structure": "a calculated one from the Materials Project"}, "values": {"replaces": "Ag", "heat_of_solution_from_its_element_eV": -2.21, "chemical_potential_of_the_replaced_atom_for_that_heat_from_its_element_eV": -0.16, "heat_of_solution_at_saturation_eV": -0.03, "change_of_volume_Å3_per_solute_atom": -2.3, "solute_moment_μB": 4.1}, "ground_state": {"method": "r²SCAN", "program": "dft", "energy_above_hull_meV_per_atom": 44, "magnetic_order": "none"}, "notes_on_the_results": {"notes": ["Its heat of solution on Ag is −2.21 eV, counted from antiferromagnetic δ-Mn (space group Im-3m, lower in r²SCAN than its usual form), so dissolving it gives off heat. By these energies the host lies above a mixture of other phases, and so can't grow in equilibrium. The conditions that those would set stand in for its growth, with a chemical potential, counted from the element at 0 K, of −0.16 eV for Ag. The heat would be −1.31 eV on Pt. At saturation the heat on Ag is −0.03 eV, with chemical potentials, counted from the elements at 0 K, of −2.18 eV for Mn and −0.16 eV for Ag, in equilibrium with elemental Pt, solid PtAg from the Materials Project and solid MnPt₇ from OQMD. That heat depends on how stable solid MnPt₇ really is, for which only a predicted structure was used. With little or no cost even then, it may dissolve far beyond the dilute limit, or form a compound that isn't listed. The host lies 44 meV per atom above its competing phases of other formulas, and is taken as level with them for the chemical potentials, which is a convention: setting them by the host and some of those phases could move a heat by many times that much.", "With the Mn on Ag, relaxing moves the nearest atoms: 12 Pt by 0.03 Å inwards. The Mn stays on the site, and as nearest neighbours has 12 Pt at 2.77 Å. By the cell's stress and the host's bulk modulus, each atom of Mn would shrink the crystal by 2.3 Å³, or 15% of a mean atom's volume. The Mn has a moment of 4.11 μB. A real solute's may fluctuate or be screened, which this calculation can't show, and its size and heat depend on it. The cell has a net moment of 4.82 μB, along the solute's.", "On Pt the Mn would change the volume by −0.3 Å³, has a moment of 4.16 μB, and has 8 Pt at 2.78 Å and 4 Ag at 2.79 Å.", "No site between the atoms was calculated. Each cell was relaxed again after the Mn had been pushed 0.3 Å off its place, so that no symmetry could hold it. That gained no more than 0.02 eV. A lower form may still have been missed. Zero-point motion and the entropy of vibrations are left out.", "The remaining notes are on the crystal's structure and ground state.", "Another structure of this formula, one from Alexandria in space group R-3m, lies 16 meV per atom below the crystal."]}, "run_times": {"this_property": ["Choice of a supercell: 3 s on 16 vCPUs (AMD EPYC).", "r²SCAN single point (4 atoms, 2,304 k-points): 14 s on 4 vCPUs (AMD EPYC 9R45).", "r²SCAN single point, 2 runs (4 atoms, 2,304 k-points): 33 to 37 s each on 4 vCPUs (Intel Xeon).", "r²SCAN single point, 4 runs (48 atoms, spin-polarised): from 28 s (3×3×3 k-mesh) to 7.2 min (192 k-points) on 16 vCPUs, summing to 11 min.", "r²SCAN relaxation in a fixed cell, 8 runs (48 atoms, 3×3×3 k-mesh): from 23 s (3 steps) to 2.8 min (spin-polarised, 5 steps) on 16 vCPUs, summing to 11 min.", "Together these used 6.0 vCPU-hours.", "Its runs, timed or not, include those on the perfect crystal, but not any shared ones behind its elements' energies and its competing phases."]}}